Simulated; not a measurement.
{"formula": "Cu2CdGeTeS3", "space_group": "Cm", "property": "Seebeck coefficient against doping and temperature", "of": {"carriers": "holes"}, "method": {"name": "Boltzmann equation at a constant relaxation time, on HSE06's bands with spin–orbit coupling, as our own script fitted them to its levels and r²SCAN's", "program": "The DFT code and BoltzTraP2 26.3.1", "known_error": "In our tests on 16 doped crystals with gaps under 1 eV in r²SCAN, it missed 66 measured coefficients by 20 μV/K in the median, and nine in ten by under 70."}, "notes": ["BoltzTraP2 interpolated the bands from 532 k-points that symmetry leaves distinct, and misses further points near the edges by about 1 meV.", "Each mass is that of one parabolic band with as many holes and the same conductivity or Seebeck coefficient.", "The values without an axis are for grains of all orientations side by side. In so low a symmetry the axes are the conductivity's principal ones, which are found anew at each doping and temperature.", "While one sign of carrier conducts, the coefficient depends on how the relaxation time changes with energy, and not on its length. The second set of values has scattering in proportion to the density of states, which in doped crystals missed measurements by more, nearly always falling short, and sometimes had the wrong sign.", "The highest power factor is sought among the dopings of 10¹⁷ to 10²¹ per cm³ that give the coefficient the carriers' own sign, and leave the Fermi level within 0.5 eV of the gap.", "Doping only moves the Fermi level in the static crystal's bands, which is crude at 10²¹ per cm³. Phonon drag and polarons are left out, and whether the crystal can be so doped or so heated isn't calculated.", "The remaining notes are on the crystal's structure and ground state.", "r²SCAN puts Cu's and Ag's filled d levels too high, so such a compound's gap is typically 0.6 to 1.1 eV too narrow, and can close."], "caution": "Some of these results are doubtful; see the notes after them.", "values": {"net_doping_per_cm3": [1e+18, 1e+19, 1e+20, 1e+21], "seebeck_coefficient_microvolt_per_K": {"300 K": [501, 311, 166, 60], "600 K": [650, 453, 267, 112], "900 K": [712, 520, 326, 150]}, "seebeck_coefficient_with_scattering_by_density_of_states_microvolt_per_K": {"300 K": [381, 194, 61, 32], "600 K": [524, 329, 156, 58], "900 K": [492, 411, 225, 85]}, "seebeck_coefficient_by_axis_microvolt_per_K": {"best conducting": {"300 K": [502, 312, 164, 58], "600 K": [647, 450, 264, 108], "900 K": [710, 515, 320, 144]}, "second": {"300 K": [501, 312, 166, 58], "600 K": [648, 451, 265, 106], "900 K": [705, 515, 321, 144]}, "third": {"300 K": [490, 304, 181, 84], "600 K": [688, 492, 309, 152], "900 K": [753, 574, 380, 200]}}, "conductivity_over_relaxation_time_1e18_per_ohm_m_s": {"300 K": [0.045, 0.44, 3.9, 31], "600 K": [0.036, 0.36, 3.4, 29], "900 K": [0.031, 0.31, 3.0, 27]}, "conductivity_over_relaxation_time_by_axis_1e18_per_ohm_m_s": {"best conducting": {"300 K": [0.094, 0.92, 8.1, 63], "600 K": [0.074, 0.73, 7.0, 58], "900 K": [0.063, 0.63, 6.1, 53]}, "second": {"300 K": [0.033, 0.32, 2.8, 23], "600 K": [0.026, 0.26, 2.5, 21], "900 K": [0.022, 0.22, 2.1, 19]}, "third": {"300 K": [0.0089, 0.084, 0.7, 8.2], "600 K": [0.0079, 0.079, 0.78, 8.7], "900 K": [0.0086, 0.085, 0.86, 9.2]}}, "undoped_seebeck_coefficient_microvolt_per_K": {"600 K": -603, "900 K": -395}, "undoped_seebeck_coefficient_with_scattering_by_density_of_states_microvolt_per_K": {"600 K": -970, "900 K": -639}, "undoped_seebeck_coefficient_by_axis_microvolt_per_K": {"best conducting": {"600 K": -286, "900 K": -185}, "second": {"600 K": -737, "900 K": -496}, "third": {"600 K": -932, "900 K": -607}}, "undoped_conductivity_over_relaxation_time_1e18_per_ohm_m_s": {"600 K": 4.9e-05, "900 K": 0.0044}, "undoped_conductivity_over_relaxation_time_by_axis_1e18_per_ohm_m_s": {"best conducting": {"600 K": 6e-05, "900 K": 0.0055}, "second": {"600 K": 5.1e-05, "900 K": 0.0044}, "third": {"600 K": 3.7e-05, "900 K": 0.0033}}, "undoped_carriers_of_each_sign_per_cm3": {"600 K": 270000000000000.0, "900 K": 2.8e+16}, "fermi_level_below_the_valence_band_top_eV": {"300 K": [-0.07, -0.01, 0.07, 0.21], "600 K": [-0.23, -0.11, 0.01, 0.2], "900 K": [-0.42, -0.24, -0.06, 0.17]}, "conductivity_mass_in_electron_masses": {"300 K": [0.62, 0.64, 0.73, 0.9], "600 K": [0.79, 0.79, 0.82, 0.96], "900 K": [0.91, 0.91, 0.93, 1.0]}, "seebeck_mass_in_electron_masses": {"300 K": [1.1, 1.1, 1.5, 2.0], "600 K": [1.7, 1.7, 1.8, 2.1], "900 K": [1.9, 1.9, 1.9, 2.0]}, "highest_power_factor_over_relaxation_time_1e10_W_per_m_K2_s": {"300 K": 15, "600 K": 38, "900 K": 61}, "doping_at_that_power_factor_per_cm3": {"300 K": 4e+20, "600 K": 6e+20, "900 K": 9e+20}, "seebeck_coefficient_at_that_power_factor_microvolt_per_K": {"300 K": 102, "600 K": 140, "900 K": 156}, "gap_of_these_bands_eV": 1.17}, "structure": {"cell": {"a": 8.033, "b": 7.992, "c": 6.672, "beta": 125.58}, "sites": [["Cu", "4b", 0, 0.2234, 0], ["Cd", "2a", 0.4881, 0, 0.4547], ["Ge", "2a", 0.9656, 0, 0.4669], ["Te", "2a", 0.3575, 0, 0.7596], ["S", "2a", 0.8784, 0, 0.7346], ["S", "4b", 0.3474, 0.2754, 0.2073]], "relaxed_in": "r²SCAN", "starting_structure": "a calculated one from the Open Quantum Materials Database"}, "ground_state": {"method": "r²SCAN", "program": "dft", "energy_above_hull_meV_per_atom": 41, "magnetic_order": "none"}, "notes_on_the_results": {"notes": ["The bands are r²SCAN's, corrected by a fit to HSE06's own levels at 40 k-points. Near the edges the fit misses a point that is left out of it by about 5 meV, on average.", "The bands have a gap of 1.17 eV, against a gap of 0.49 eV in r²SCAN with spin–orbit coupling.", "Within 0.3 eV of their top, the valence bands have maxima at Γ (one valley) and at Γ (one valley, 0.14 eV lower).", "At 900 K and light doping, the undoped crystal's own electrons and holes shrink the second set's values, which then hang on the gap.", "The undoped values hang on the gap, and the coefficient above all on the assumption that electrons and holes have the same relaxation time. At 600 and 900 K they hold only for a perfect crystal, since a real one's defects can outnumber so few carriers. At 600 K the coefficient can be tens of μV/K off, since the sums count no state over 18 kT from the Fermi level. At 300 K the gap is too wide for the sums to give them."]}, "run_times": {"this_property": ["r²SCAN+SOC single point with band energies, 9 runs (8 atoms, 5×5×5 k-mesh): from 17 s (bands at 4 k-points) to 51 s (bands at 116 k-points) on 16 vCPUs (AMD EPYC), summing to 5.4 min.", "Gaussian-process model of a hybrid's correction to the bands, 3 runs: 4 s each on 4 vCPUs (AMD EPYC), summing to 12 s.", "HSE06+SOC single point with band energies, 2 runs (8 atoms, 3×3×3 k-mesh, light settings): 2.2 min (bands at 12 k-points) and 3.4 min (bands at 18 k-points) on 16 vCPUs (AMD EPYC).", "BoltzTraP2, band interpolation and Boltzmann transport (8 atoms, 10 bands, 532 irreducible k-points): 44 s on 4 vCPUs (AMD EPYC).", "BoltzTraP2, band interpolation and search for valleys (8 atoms, 10 bands, 532 irreducible k-points): 37 s on 4 vCPUs (AMD EPYC).", "Together these used 3.0 vCPU-hours."]}}